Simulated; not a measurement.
{"series": "Binding of SO₄²⁻, to give M(I) with 2 × sulfate, at a net charge of −3", "what_changes": "the element M", "about": "These values are gathered from the members' own records, and the series may have further members that aren't given here. A pair of members is compared in the methods that have both. The methods disagree on it if two put it in opposite orders, each by more than any stated margin, and it's otherwise too close to tell if one is within that margin. Signs are counted likewise. A percentage is null where the mean size is within the margin. Agreement between methods doesn't show that they're right.", "quantities": [{"quantity": "log₁₀ K of binding, with 12 outer waters", "methods_and_checks": ["Single points in def2-TZVPD and SMD water, with any CCSD(T) in a local approximation (DLPNO) and near its basis limit, on B3LYP-D4's structures and vibrations of the lowest forms that a learned potential proposed, at 25 °C. Any CCSD(T) has ωB97M-V's outer waters. All methods share their arrangements, which scatter by about 6 kJ/mol a solute, so small differences between members may be chance. Against 553 binding constants that were measured, or follow from measured constants, ωB97M-V's values with 12 outer waters were 2.5 powers of ten off on average (50% of their mean size), with a mean error of +1.8. The other methods' average misses were: PBE0-D3(BJ) 3.3, r²SCAN-D4 2.9, CCSD(T) 2.5 (on 131). Between like-charged cases that differ only in the ion or the ligand, the 2741 changes were off by 67% of their measured mean size, and 92% of the 1754 of a power of ten or more had the right sign. Within one oxidation state, the 2708 changes were off by 67% of their measured mean size, and 92% of the 1736 of a power of ten or more had the right sign. The check of ωB97M-V, whose marks were 2 powers of ten, 50% and 85%, was missed."], "members": [{"member": "Cu", "note": "[Cu(SO₄)(H₂O)₂]⁻ + SO₄²⁻ ⇌ [Cu(SO₄)₂]³⁻ + 2 H₂O.", "ωB97M-V": -3.0, "PBE0-D3(BJ)": -2.0, "r²SCAN-D4": -3.3}, {"member": "Ag", "note": "[Ag(SO₄)(H₂O)₃]⁻ + SO₄²⁻ ⇌ [Ag(SO₄)₂(H₂O)]³⁻ + 2 H₂O. Its record lists a doubt.", "ωB97M-V": -2.5, "PBE0-D3(BJ)": -0.9, "r²SCAN-D4": -1.9}, {"member": "Au", "note": "[Au(SO₄)(H₂O)]⁻ + SO₄²⁻ ⇌ [Au(SO₄)₂]³⁻ + H₂O.", "ωB97M-V": -3.5, "PBE0-D3(BJ)": -2.9, "r²SCAN-D4": -4.0}], "agreement": {"margin": 0.5, "all methods": {"on_each_member's_sign": {"agree": 3, "disagree": 0}, "on_each_pair's_order": {"agree": 1, "disagree": 0, "too_close_to_tell": 2}}, "PBE0-D3(BJ) against ωB97M-V": {"on_each_member's_sign": {"agree": 3, "disagree": 0}, "on_each_pair's_order": {"agree": 1, "disagree": 0, "too_close_to_tell": 2}, "mean_difference": 1.07, "mean_absolute_difference_as_percent_of_the_mean_size": 35.6, "mean_absolute_difference_in_changes_between_members_as_percent_of_their_mean_size": 100.0}, "r²SCAN-D4 against ωB97M-V": {"on_each_member's_sign": {"agree": 3, "disagree": 0}, "on_each_pair's_order": {"agree": 1, "disagree": 0, "too_close_to_tell": 2}, "mean_difference": -0.0667, "mean_absolute_difference_as_percent_of_the_mean_size": 15.6, "mean_absolute_difference_in_changes_between_members_as_percent_of_their_mean_size": 110.0}}}, {"quantity": "log₁₀ K of binding, with no outer waters", "methods_and_checks": ["Single points in def2-TZVPD and SMD water, with any CCSD(T) in a local approximation (DLPNO) and near its basis limit, on B3LYP-D4's structures and vibrations of the lowest forms that a learned potential proposed, at 25 °C. Each species' form was chosen by ωB97M-V, allowing for outer waters, and so needn't be its lowest without them, or in another method. Against 553 binding constants that were measured, or follow from measured constants, ωB97M-V's values with no outer waters were 9.3 powers of ten off on average (185% of their mean size), with a mean error of +9.3. The other methods' average misses were: PBE0-D3(BJ) 10.0, r²SCAN-D4 10.1, LC-ωPBE-D3(BJ) 10.4, CCSD(T) 9.1 (on 188). Between like-charged cases that differ only in the ion or the ligand, the 2741 changes were off by 121% of their measured mean size, and 93% of the 1754 of a power of ten or more had the right sign. Within one oxidation state, the 2708 changes were off by 120% of their measured mean size, and 93% of the 1736 of a power of ten or more had the right sign. The check of ωB97M-V, whose marks were 2 powers of ten, 50% and 85%, was missed."], "members": [{"member": "Cu", "note": "[Cu(SO₄)(H₂O)₃]⁻ + SO₄²⁻ ⇌ [Cu(SO₄)₂]³⁻ + 3 H₂O.", "ωB97M-V": 4.8, "PBE0-D3(BJ)": 5.0, "r²SCAN-D4": 5.0, "LC-ωPBE-D3(BJ)": 6.2}, {"member": "Ag", "note": "[Ag(SO₄)(H₂O)₃]⁻ + SO₄²⁻ ⇌ [Ag(SO₄)₂]³⁻ + 3 H₂O. Its record lists a doubt.", "ωB97M-V": 2.3, "PBE0-D3(BJ)": 3.0, "r²SCAN-D4": 3.2, "LC-ωPBE-D3(BJ)": 3.8}, {"member": "Au", "note": "[Au(SO₄)(H₂O)]⁻ + SO₄²⁻ ⇌ [Au(SO₄)₂]³⁻ + H₂O.", "ωB97M-V": 5.5, "PBE0-D3(BJ)": 6.0, "r²SCAN-D4": 6.9, "LC-ωPBE-D3(BJ)": 5.6}], "agreement": {"margin": 0.5, "all methods": {"on_each_member's_sign": {"agree": 3, "disagree": 0}, "on_each_pair's_order": {"agree": 2, "disagree": 1}}, "PBE0-D3(BJ) against ωB97M-V": {"on_each_member's_sign": {"agree": 3, "disagree": 0}, "on_each_pair's_order": {"agree": 3, "disagree": 0}, "mean_difference": 0.467, "mean_absolute_difference_as_percent_of_the_mean_size": 11.1, "mean_absolute_difference_in_changes_between_members_as_percent_of_their_mean_size": 15.6}, "r²SCAN-D4 against ωB97M-V": {"on_each_member's_sign": {"agree": 3, "disagree": 0}, "on_each_pair's_order": {"agree": 3, "disagree": 0}, "mean_difference": 0.833, "mean_absolute_difference_as_percent_of_the_mean_size": 19.8, "mean_absolute_difference_in_changes_between_members_as_percent_of_their_mean_size": 37.5}, "LC-ωPBE-D3(BJ) against ωB97M-V": {"on_each_member's_sign": {"agree": 3, "disagree": 0}, "on_each_pair's_order": {"agree": 2, "disagree": 1}, "mean_difference": 1.0, "mean_absolute_difference_as_percent_of_the_mean_size": 23.8, "mean_absolute_difference_in_changes_between_members_as_percent_of_their_mean_size": 43.8}}}, {"quantity": "the product's shortest bond from the centre to that ligand, in Å", "methods_and_checks": ["B3LYP-D4 in C-PCM water, with no outer waters. Each species' form was chosen by ωB97M-V, allowing for outer waters, and so needn't be its lowest without them, or in another method."], "members": [{"member": "Cu", "note": "In [Cu(SO₄)₂]³⁻.", "B3LYP-D4": 1.875}, {"member": "Ag", "note": "In [Ag(SO₄)₂]³⁻.", "B3LYP-D4": 2.118}, {"member": "Au", "note": "In [Au(SO₄)₂]³⁻.", "B3LYP-D4": 2.039}]}]}